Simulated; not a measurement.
{"formula": "ScHf4Ru5", "space_group": "P4/mmm", "property": "Bader charges", "method": {"name": "r²SCAN, with Bader's analysis of the density", "program": "our DFT code", "known_error": "In our tests on over 100 crystals, our DFT code's and VASP's mean charges of an element differed by 0.01 e in the median, and by about 0.3 e at most, in perchlorates, where our DFT code's match a calculation with all the electrons."}, "notes": ["Sites are numbered by element in the order of the structure's list, and are given only where an element's atoms differ by 0.05 e or more.", "A Bader charge is not an oxidation state: in a salt it's usually smaller, and in an alloy it also counts how the atoms share the space.", "Our own script averages the atoms' charges, and gives any maximum of the density on a bond between two like atoms of a non-metal or metalloid to those atoms.", "Electrons between the atoms, as in an electride, count as an atom's unless the density has a maximum there.", "The values leave out spin–orbit coupling."], "structure": {"cell": {"a": 3.225, "c": 16.135}, "sites": [["Sc", "1a", 0, 0, 0], ["Hf", "2g", 0, 0, 0.197], ["Hf", "2g", 0, 0, 0.3991], ["Ru", "1d", 0.5, 0.5, 0.5], ["Ru", "2h", 0.5, 0.5, 0.1028], ["Ru", "2h", 0.5, 0.5, 0.301]], "relaxed_in": "r²SCAN", "starting_structure": "a calculated one from the Alexandria database"}, "values": {"mean_charges_e": {"Sc": 1.53, "Hf": 1.58, "Ru": -1.57}, "charges_of_unlike_sites_e": {"Ru1": -1.56, "Ru2": -1.6, "Ru3": -1.54}, "mean_basin_volumes_Å3": {"Sc": 10.1, "Hf": 12.8, "Ru": 21.3}}, "ground_state": {"method": "r²SCAN", "program": "our DFT code", "energy_above_hull_meV_per_atom": 6, "magnetic_order": "none"}, "run_times": {"this_property": ["Our DFT code, r²SCAN single point with Bader charges (10 atoms, 512 k-points): 34 s on 4 vCPUs (AMD EPYC)."]}}